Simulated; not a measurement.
{"formula": "K2ZnGe2O6", "space_group": "C222_1", "property": "infrared spectrum", "method": {"name": "r²SCAN, from the harmonic vibrations at Γ and the Born charges", "program": "dft", "known_error": "In our tests of r²SCAN on 200 measured infrared and Raman lines of 41 crystals, half of the frequencies were within 1.6% and nine in ten within 7%, soft ones worst, but no intensity was compared with a measurement."}, "notes": ["By symmetry, the optical modes are 15A, seen in Raman spectra alone; and 17B1 + 15B2 + 16B3, seen in both Raman and infrared spectra.", "Only a few kinds of bond are examined in naming a mode's motion, so it may also stretch others.", "The lines are at their harmonic, transverse frequencies. Stability away from Γ wasn't calculated. Intensities are areas, averaged over directions and for a mole of the formula as it's written. A relative one has the largest as 100, and is null where symmetry forbids the line. Brackets give the direction of the field that is absorbed. Only the main shares of the kinetic energy are given.", "The remaining notes are on the crystal's structure and ground state.", "The gap in r²SCAN is typically 20 to 30% too narrow, by our tests."], "values": {"infrared_active_lines": 48, "strongest_line_cm-1": 698, "its_intensity_km_per_mol": 804, "total_intensity_km_per_mol": 4921, "highest_polar_longitudinal_frequency_cm-1": 870, "lines": [{"frequency_cm-1": 29, "symmetry": "B1 (∥ c)", "relative_intensity": 2, "raman_active": true, "kinetic_energy": "O 37%, Ge 30%, K 19%"}, {"frequency_cm-1": 57, "symmetry": "A", "relative_intensity": null, "raman_active": true, "kinetic_energy": "Ge 35%, O 33%, Zn 22%"}, {"frequency_cm-1": 59, "symmetry": "B1 (∥ c)", "relative_intensity": 0, "raman_active": true, "kinetic_energy": "K 61%, O 27%"}, {"frequency_cm-1": 73, "symmetry": "B3 (∥ a)", "relative_intensity": 0, "raman_active": true, "kinetic_energy": "K 55%, O 24%"}, {"frequency_cm-1": 86, "symmetry": "B2 (∥ b)", "relative_intensity": 8, "raman_active": true, "kinetic_energy": "K 80%"}, {"frequency_cm-1": 88, "symmetry": "B3 (∥ a)", "relative_intensity": 5, "raman_active": true, "kinetic_energy": "K 82%"}, {"frequency_cm-1": 88, "symmetry": "A", "relative_intensity": null, "raman_active": true, "kinetic_energy": "K 94%"}, {"frequency_cm-1": 95, "symmetry": "B2 (∥ b)", "relative_intensity": 0, "raman_active": true, "kinetic_energy": "O 45%, Ge 29%, K 24%"}, {"frequency_cm-1": 95, "symmetry": "B1 (∥ c)", "relative_intensity": 4, "raman_active": true, "kinetic_energy": "O 52%, K 36%"}, {"frequency_cm-1": 103, "symmetry": "A", "relative_intensity": null, "raman_active": true, "kinetic_energy": "K 71%"}, {"frequency_cm-1": 107, "symmetry": "B1 (∥ c)", "relative_intensity": 0, "raman_active": true, "kinetic_energy": "Ge 28%, K 28%, O 23%"}, {"frequency_cm-1": 110, "symmetry": "B1 (∥ c)", "relative_intensity": 2, "raman_active": true, "kinetic_energy": "K 39%, Ge 24%, O 20%"}, {"frequency_cm-1": 111, "symmetry": "B3 (∥ a)", "relative_intensity": 0, "raman_active": true, "kinetic_energy": "Zn 44%, O 34%"}, {"frequency_cm-1": 116, "symmetry": "B3 (∥ a)", "relative_intensity": 0, "raman_active": true, "kinetic_energy": "K 43%, Zn 24%, O 21%"}, {"frequency_cm-1": 122, "symmetry": "B2 (∥ b)", "relative_intensity": 0, "raman_active": true, "kinetic_energy": "K 66%, O 27%"}, {"frequency_cm-1": 132, "symmetry": "A", "relative_intensity": null, "raman_active": true, "kinetic_energy": "K 55%, Ge 26%, O 19%"}, {"frequency_cm-1": 135, "symmetry": "B1 (∥ c)", "relative_intensity": 0, "raman_active": true, "kinetic_energy": "K 39%, Zn 29%, O 26%"}, {"frequency_cm-1": 147, "symmetry": "B2 (∥ b)", "relative_intensity": 0, "raman_active": true, "kinetic_energy": "K 38%, Zn 28%, O 22%"}, {"frequency_cm-1": 156, "symmetry": "A", "relative_intensity": null, "raman_active": true, "kinetic_energy": "K 60%, O 19%, Ge 15%"}, {"frequency_cm-1": 156, "symmetry": "B3 (∥ a)", "relative_intensity": 9, "raman_active": true, "kinetic_energy": "K 74%"}, {"frequency_cm-1": 163, "symmetry": "B2 (∥ b)", "relative_intensity": 7, "raman_active": true, "kinetic_energy": "K 65%, O 17%"}, {"frequency_cm-1": 165, "symmetry": "B1 (∥ c)", "relative_intensity": 6, "raman_active": true, "kinetic_energy": "K 34%, Zn 24%, Ge 23%"}, {"frequency_cm-1": 169, "symmetry": "A", "relative_intensity": null, "raman_active": true, "kinetic_energy": "O 52%, Zn 30%"}, {"frequency_cm-1": 177, "symmetry": "B3 (∥ a)", "relative_intensity": 1, "raman_active": true, "kinetic_energy": "O 49%, Zn 23%, Ge 18%"}, {"frequency_cm-1": 178, "symmetry": "B2 (∥ b)", "relative_intensity": 6, "raman_active": true, "kinetic_energy": "O 70%, Ge 26%"}, {"frequency_cm-1": 191, "symmetry": "B1 (∥ c)", "relative_intensity": 2, "raman_active": true, "kinetic_energy": "O 51%, Zn 22%, K 16%"}, {"frequency_cm-1": 213, "symmetry": "B3 (∥ a)", "relative_intensity": 5, "raman_active": true, "kinetic_energy": "O 55%, Zn 28%"}, {"frequency_cm-1": 219, "symmetry": "A", "relative_intensity": null, "raman_active": true, "kinetic_energy": "O 85%"}, {"frequency_cm-1": 225, "symmetry": "B3 (∥ a)", "relative_intensity": 3, "raman_active": true, "kinetic_energy": "Ge 50%, O 42%"}, {"frequency_cm-1": 227, "symmetry": "B1 (∥ c)", "relative_intensity": 7, "raman_active": true, "kinetic_energy": "O 69%, Zn 18%"}, {"frequency_cm-1": 244, "symmetry": "B3 (∥ a)", "relative_intensity": 0, "raman_active": true, "kinetic_energy": "O 53%, Ge 40%"}, {"frequency_cm-1": 257, "symmetry": "B2 (∥ b)", "relative_intensity": 18, "raman_active": true, "kinetic_energy": "O 44%, Ge 27%, Zn 27%"}, {"frequency_cm-1": 273, "symmetry": "B2 (∥ b)", "relative_intensity": 2, "raman_active": true, "kinetic_energy": "O 54%, Ge 45%"}, {"frequency_cm-1": 276, "symmetry": "A", "relative_intensity": null, "raman_active": true, "kinetic_energy": "O 38%, Ge 37%, Zn 23%"}, {"frequency_cm-1": 281, "symmetry": "B1 (∥ c)", "relative_intensity": 24, "raman_active": true, "kinetic_energy": "O 63%, Ge 32%"}, {"frequency_cm-1": 310, "symmetry": "B3 (∥ a)", "relative_intensity": 0, "raman_active": true, "kinetic_energy": "O 77%, Ge 18%"}, {"frequency_cm-1": 319, "symmetry": "B1 (∥ c)", "relative_intensity": 15, "raman_active": true, "kinetic_energy": "O 78%, Ge 21%"}, {"frequency_cm-1": 320, "symmetry": "A", "relative_intensity": null, "raman_active": true, "kinetic_energy": "O 50%, Ge 49%"}, {"frequency_cm-1": 322, "symmetry": "B2 (∥ b)", "relative_intensity": 6, "raman_active": true, "kinetic_energy": "O 79%, Ge 19%"}, {"frequency_cm-1": 397, "symmetry": "B3 (∥ a)", "relative_intensity": 38, "raman_active": true, "kinetic_energy": "O 79%"}, {"frequency_cm-1": 406, "symmetry": "B1 (∥ c)", "relative_intensity": 3, "raman_active": true, "kinetic_energy": "O 75%"}, {"frequency_cm-1": 416, "symmetry": "B1 (∥ c)", "relative_intensity": 50, "raman_active": true, "kinetic_energy": "O 77%, Zn 16%"}, {"frequency_cm-1": 436, "symmetry": "A", "relative_intensity": null, "raman_active": true, "kinetic_energy": "O 84%"}, {"frequency_cm-1": 443, "symmetry": "B2 (∥ b)", "relative_intensity": 2, "raman_active": true, "kinetic_energy": "O 85%"}, {"frequency_cm-1": 448, "symmetry": "B2 (∥ b)", "relative_intensity": 0, "raman_active": true, "kinetic_energy": "O 91%"}, {"frequency_cm-1": 463, "symmetry": "A", "relative_intensity": null, "raman_active": true, "kinetic_energy": "O 91%"}, {"frequency_cm-1": 486, "symmetry": "B3 (∥ a)", "relative_intensity": 0, "raman_active": true, "kinetic_energy": "O 79%"}, {"frequency_cm-1": 540, "symmetry": "B2 (∥ b)", "relative_intensity": 27, "raman_active": true, "kinetic_energy": "O 73%, Ge 27%"}, {"frequency_cm-1": 546, "symmetry": "A", "relative_intensity": null, "raman_active": true, "kinetic_energy": "O 68%, Ge 32%"}, {"frequency_cm-1": 567, "symmetry": "A", "relative_intensity": null, "raman_active": true, "kinetic_energy": "O 79%, Ge 21%", "motion": "stretches Ge–O"}, {"frequency_cm-1": 569, "symmetry": "B3 (∥ a)", "relative_intensity": 33, "raman_active": true, "kinetic_energy": "O 77%, Ge 22%", "motion": "stretches Ge–O"}, {"frequency_cm-1": 698, "symmetry": "B1 (∥ c)", "relative_intensity": 100, "raman_active": true, "kinetic_energy": "O 90%", "motion": "stretches Ge–O"}, {"frequency_cm-1": 756, "symmetry": "B1 (∥ c)", "relative_intensity": 0, "raman_active": true, "kinetic_energy": "O 87%", "motion": "stretches Ge–O"}, {"frequency_cm-1": 759, "symmetry": "B2 (∥ b)", "relative_intensity": 41, "raman_active": true, "kinetic_energy": "O 85%", "motion": "stretches Ge–O"}, {"frequency_cm-1": 762, "symmetry": "B3 (∥ a)", "relative_intensity": 77, "raman_active": true, "kinetic_energy": "O 87%", "motion": "stretches Ge–O"}, {"frequency_cm-1": 766, "symmetry": "A", "relative_intensity": null, "raman_active": true, "kinetic_energy": "O 80%, Ge 20%", "motion": "stretches Ge–O"}, {"frequency_cm-1": 774, "symmetry": "B2 (∥ b)", "relative_intensity": 74, "raman_active": true, "kinetic_energy": "O 82%, Ge 18%", "motion": "stretches Ge–O"}, {"frequency_cm-1": 776, "symmetry": "B1 (∥ c)", "relative_intensity": 3, "raman_active": true, "kinetic_energy": "O 83%, Ge 17%", "motion": "stretches Ge–O"}, {"frequency_cm-1": 777, "symmetry": "B3 (∥ a)", "relative_intensity": 0, "raman_active": true, "kinetic_energy": "O 83%, Ge 17%", "motion": "stretches Ge–O"}, {"frequency_cm-1": 805, "symmetry": "B2 (∥ b)", "relative_intensity": 6, "raman_active": true, "kinetic_energy": "O 94%", "motion": "stretches Ge–O"}, {"frequency_cm-1": 813, "symmetry": "A", "relative_intensity": null, "raman_active": true, "kinetic_energy": "O 91%", "motion": "stretches Ge–O"}, {"frequency_cm-1": 843, "symmetry": "B1 (∥ c)", "relative_intensity": 11, "raman_active": true, "kinetic_energy": "O 96%", "motion": "stretches Ge–O"}, {"frequency_cm-1": 860, "symmetry": "B3 (∥ a)", "relative_intensity": 8, "raman_active": true, "kinetic_energy": "O 93%", "motion": "stretches Ge–O"}]}, "structure": {"cell": {"a": 6.376, "b": 9.806, "c": 10.825}, "sites": [["K", "8c", 0.111, 0.1739, 0.0764], ["Zn", "4b", 0, 0.7989, 0.25], ["Ge", "8c", 0.1596, 0.4907, 0.8606], ["O", "4a", 0.5057, 0, 0], ["O", "4b", 0, 0.426, 0.25], ["O", "8c", 0.1199, 0.0918, 0.6178], ["O", "8c", 0.2121, 0.3232, 0.8224]], "relaxed_in": "r²SCAN", "starting_structure": "a calculated one from the Materials Project"}, "ground_state": {"method": "r²SCAN", "program": "dft", "energy_above_hull_meV_per_atom": 0, "magnetic_order": "none"}, "notes_on_the_results": {"notes": ["The Born charges, as means over directions and each element's atoms, are 1.20 for K, 2.05 for Zn, 3.02 for Ge and −1.75 for O. A line's dipole needn't follow from the mean Born charges, since their principal values run from 1.66 to 2.39 for Zn and from −2.87 to −1.00 for O."]}, "run_times": {"this_property": ["r²SCAN DFPT Γ-point phonons, permittivity and Born charges with their ground state (22 atoms, 32 k-points, further k-points of its own for the field's response): 3.9 min on 4 vCPUs (Intel Xeon 6975P-C)."]}}